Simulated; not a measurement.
{"formula": "KNaNdTaO5", "space_group": "P4/nmm", "property": "point defect", "of": {"defect": "interstitial H"}, "method": {"name": "HSE06 supercell at one k-point, with the atoms held where r²SCAN left them after a search in PBEsol, and corrected for its size", "program": "VASP 6.6.1, with our DFT code for the band gap and the permittivities, and pydefect 0.10.1 for the correction", "known_error": "Hydrogen's levels were 0.09 eV from measured ones on average in eight semiconductors, though in wide gaps it came out deep where a shallow state is also seen."}, "notes": ["Charges from +1 to −1 were calculated, in a supercell of 72 atoms whose images lie 11.5 Å apart. There, at one mean-value k-point, away from Γ, VASP relaxed twelve defect structures with PBEsol, and then, with r²SCAN, the best at each charge that the defect held. A relaxation stops, often at its first step in the second functional, once it is predicted to gain under 4 meV more in the first or 8 meV in the second, and that gain is counted. One that runs out of steps may have up to 50 meV left. The size correction (after Kumagai and Oba) uses a static permittivity of 11.9 to 12.9 by axis.", "Only its likeliest places were calculated, so a lower one may have been missed. Only the nearest neighbours are listed, so longer bonds may be left out.", "In such a compound of Ta, HSE06's gap may be too wide as well as too narrow, and the levels' depths err with it.", "The remaining notes are on the crystal's structure and ground state.", "Nd is calculated as trivalent, with its 4f electrons held in the core, so their moment and levels are left out. Its PAW file is pslibrary's, regenerated with an added f projector that was set by agreement with VASP.", "The gap in r²SCAN is usually too narrow, but the 4f levels that are left out, above all Pr's and Tb's, can really lie inside a wide gap, and make the real one narrower still.", "The ground state's values with spin–orbit coupling are our DFT code's without it, plus the changes that VASP finds in r²SCAN, since our DFT code can't add it with our PAW files that hold 4f electrons in the core."], "caution": "Some of these results are doubtful; see the notes after them.", "values": {"host_band_gap_eV": 4.97, "stable_charges": null, "transition_levels": [{"charges": "+1/-1", "above_valence_band_eV": null, "below_conduction_band_eV": null}]}, "structure": {"origin_choice": 2, "cell": {"a": 5.742, "c": 8.246}, "sites": [["K", "2a", 0.75, 0.25, 0], ["Na", "2c", 0.25, 0.25, 0.2409], ["Nd", "2b", 0.75, 0.25, 0.5], ["Ta", "2c", 0.25, 0.25, 0.7431], ["O", "2c", 0.25, 0.25, 0.9664], ["O", "8j", 0.0201, 0.0201, 0.6726]], "relaxed_in": "r²SCAN", "starting_structure": "a calculated one from the Materials Project"}, "ground_state": {"method": "r²SCAN", "program": "our DFT code", "energy_above_hull_meV_per_atom": 0, "magnetic_order_without_4f_moments": "none"}, "notes_on_the_results": {"notes": ["VASP then ran HSE06 on two of the defect's structures and on the perfect cell, with the atoms held. Those are the states that were stable in r²SCAN or might become so, and the hybrid hasn't tested any other charge. The valence-band top is the perfect cell's highest level, moved by r²SCAN's step from its k-point to the true top, and the gap of 5.0 eV is HSE06's by our DFT code. These values leave out spin–orbit coupling, which hardly changes the ground state's gap. The 4f electrons of Nd are held in the core, so any band edge, level or trapping that they would bring is left out.", "As the Fermi level rises through the gap, the defect's charge seems to go from +1 to −1. (+1/−1) isn't settled: at a charge of 0, the search for a trapped electron found only one that has at most a quarter of its orbital on any one atom, and whose depth this method can't give. Such a carrier can still be a small polaron that one atom shares with its neighbours. By r²SCAN or r²SCAN+rVV10, with the self-interaction taken out, most that we examined had over two thirds of their orbital on seven atoms. Whatever that state's energy, the charges +1 and −1 cross 3.34 eV above the valence-band top and 1.63 eV below the conduction-band bottom, so the donor level is at least that deep. The charge of −1 may not be stable at all, since the state at a charge of 0 may lie lower.", "Counting from the valence-band top, the study from r²SCAN's energies, in the same gap, has (+1/−1) unsettled at 3.17 eV.", "At a charge of +1, it has 1 O at 1.00 Å. At a charge of −1, it has 1 Ta at 1.96 Å and 1 Na at 2.10 Å."]}, "run_times": {"this_property": ["Our DFT code, r²SCAN single point (18 atoms, 36 k-points): 5 s on 4 vCPUs (AMD EPYC).", "Our DFT code, HSE06 single point (18 atoms, 32 k-points): 19 s on 16 vCPUs (AMD EPYC).", "Our DFT code, r²SCAN single point with band energies (18 atoms, 64 k-points, bands at 4 k-points): 15 s on 4 vCPUs (Intel Xeon).", "Our DFT code, r²SCAN DFPT Γ-point phonons, permittivity and Born charges with their ground state (18 atoms, 36 k-points): 2.6 min on 16 vCPUs (AMD EPYC).", "pydefect, finite-size charge corrections, 20 runs: 2 to 3 s each on 4 vCPUs, summing to 48 s.", "Its runs, timed or not, include those on the perfect crystal, and the semilocal search for the defect's structures."]}}